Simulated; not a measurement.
{"formula": "C2H16B9N", "space_group": "P2_1", "property": "spin–orbit splittings at the band edges", "method": {"name": "r²SCAN with spin–orbit coupling", "program": "dft", "known_error": "In our tests on 11 semiconductors with no atom heavier than tellurium, r²SCAN's split-off energies were typically 5% under the measured ones (in Carrier and Wei, arXiv:cond-mat/0403409), while its gaps are usually too narrow, and its spin splittings have had only one test against measurement (Sakano et al., arXiv:1205.3005)."}, "notes": ["The bands, and so the gap, were made self-consistent with spin–orbit coupling, with no atom moved.", "Coordinates of k are in the reciprocal axes of the conventional cell.", "The remaining notes are on the crystal's structure and ground state.", "In a crystal of molecules, the gap in r²SCAN+rVV10 was typically 35 to 45% narrower than by G₀W₀ in our tests."], "structure": {"cell": {"a": 5.502, "b": 8.905, "c": 9.754, "beta": 90.32}, "sites": [["C", "2a", 0.0124, -0.0002, 0.1721], ["C", "2a", 0.1161, 0.5, 0.7011], ["H", "2a", 0.0596, -0.0027, 0.631], ["H", "2a", 0.0682, 0.1143, 0.147], ["H", "2a", 0.1054, 0.4562, 0.9092], ["H", "2a", 0.1063, 0.6674, 0.1105], ["H", "2a", 0.0954, 0.3444, 0.1083], ["H", "2a", 0.1721, 0.9276, 0.1816], ["H", "2a", 0.1865, 0.7769, 0.4001], ["H", "2a", 0.2373, 0.2218, 0.3936], ["H", "2a", 0.2761, 0.1495, 0.7796], ["H", "2a", 0.3187, 0.9343, 0.8043], ["H", "2a", 0.4039, 0.7192, 0.8476], ["H", "2a", 0.4326, 0.0152, 0.9899], ["H", "2a", 0.4352, 1.0031, 0.5167], ["H", "2a", 0.443, 0.8207, 0.6591], ["H", "2a", 0.4719, 0.2032, 0.6453], ["H", "2a", 0.4863, 0.3178, 0.8373], ["B", "2a", 0.1455, 0.5011, 0.3304], ["B", "2a", 0.2393, 0.4038, 0.1822], ["B", "2a", 0.2418, 0.6048, 0.1872], ["B", "2a", 0.2955, 0.6709, 0.3582], ["B", "2a", 0.3155, 0.337, 0.3505], ["B", "2a", 0.3503, 0.5046, 0.4655], ["B", "2a", 0.4966, 0.5084, 0.1247], ["B", "2a", 0.4818, 0.1974, 0.7833], ["B", "2a", 0.4776, 0.8293, 0.7931], ["N", "2a", 0.2189, 0.5006, 0.5991]], "relaxed_in": "r²SCAN+rVV10", "starting_structure": "a measured one from the Crystallography Open Database"}, "values": {"r²SCAN_gap_without_the_coupling_eV": 3.85, "r²SCAN_gap_with_the_coupling_eV": 3.85, "valence_top_at": "near k = (0.46, 0, 0.17)", "conduction_bottom_at": "zone-boundary point k = (0.5, 0, −0.5)", "valence_spin_splitting_meV": 0, "conduction_spin_splitting_meV": 0, "conduction_spin_splitting_coefficient_α_eV_Å": "under 0.05"}, "ground_state": {"method": "r²SCAN+rVV10", "program": "dft", "energy_above_hull_meV_per_atom": 172, "magnetic_order": "none"}, "notes_on_the_results": {"notes": ["Without the coupling, neither edge is a threefold level that lies clear of the other bands, so no split-off energy is given.", "Spins at the valence edge: the band's two branches lie within 1 meV of each other. The edge lies 0.117 Å⁻¹ from the zone-boundary point k = (0.5, 0, 0), where time reversal makes them meet, and 1.4 meV higher than the band there. That is more than the splitting, so the edge has been moved by something else, and no linear coefficient describes it.", "Spins at the conduction edge: the band's two branches lie within 1 meV of each other. Near the zone-boundary point k = (0.5, 0, −0.5) they have no splitting that is linear in k, or one with a coefficient under 0.05 eV Å."]}, "run_times": {"this_property": ["r²SCAN single point, 2 runs (56 atoms): 8 s (24 k-points) and 22 s (90 k-points) on 16 vCPUs (AMD EPYC).", "r²SCAN single point with band energies, 3 runs (56 atoms, 24 k-points): from 20 s (bands at 35 k-points) to 29 s (bands at 74 k-points) on 16 vCPUs (AMD EPYC), summing to 69 s.", "r²SCAN+SOC single point with band energies (56 atoms, 24 k-points, with a search for the band edges over many further k-points): 82 s on 16 vCPUs (AMD EPYC).", "Together these used 48 vCPU-minutes."]}}